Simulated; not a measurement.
{"formula": "TiP2S6", "space_group": "P4_2/m", "property": "band gap", "method": {"name": "HSE06, without phonons or spin–orbit coupling, but for the values that name the coupling", "program": "dft", "known_error": "In our tests on 150 semiconductors to which it gave 1 to 4 eV, HSE06 missed the measured gap by 0.3 eV on average, and was up to about 1 eV too narrow in ionic ones."}, "notes": ["HSE06's band edges were sought on its k-mesh, at points where the ground state's bands lie at or near their edges, and where its own levels pointed to a narrower gap. So a place that symmetry doesn't fix is usually taken from those bands, and is only rough.", "Coordinates of k are in the reciprocal axes of the conventional cell."], "values": {"band_gap_eV": 1.86, "gap_type": "indirect", "valence_top_at": "Γ", "conduction_bottom_at": "M", "least_direct_gap_eV": 2.0, "least_direct_gap_at": "near k = (0.33, 0.01, 0)", "band_gap_with_spin_orbit_eV": 1.85}, "structure": {"cell": {"a": 6.692, "c": 9.402}, "sites": [["Ti", "2e", 0, 0, 0.25], ["P", "4j", 0.051, 0.3391, 0], ["S", "4j", 0.1868, 0.8473, 0], ["S", "8k", 0.201, 0.2962, 0.1834]], "relaxed_in": "r²SCAN", "starting_structure": "a guess, made by putting other elements into another crystal's structure, and relaxing or resizing it with learned potentials"}, "ground_state": {"method": "r²SCAN", "program": "dft", "energy_above_hull_meV_per_atom": 81, "band_gap_eV": 1.21, "magnetic_order": "none"}, "notes_on_the_results": {"notes": ["The gap with spin–orbit coupling is HSE06's, less the 0.01 eV that the coupling takes from the gap in r²SCAN on this structure.", "The remaining notes are on the crystal's structure and ground state.", "The crystal lies 81 meV per atom above another structure of this formula, a measured one (COD 1528603) in space group Fdd2."]}, "run_times": {"this_property": ["HSE06 single point with band energies (18 atoms, 32 k-points, bands at 2 k-points): 14 s on 16 vCPUs (AMD EPYC).", "r²SCAN+SOC single point with band energies (18 atoms, 36 k-points, with a search for the band edges over many further k-points): 11 s on 16 vCPUs (AMD EPYC).", "Together these used 6.7 vCPU-minutes.", "Of these, the runs added for a study of the band edges with spin–orbit coupling (methods run: r²SCAN+SOC) used 2.9 vCPU-minutes.", "A calculation may also rest on runs that weren't added for it."]}}